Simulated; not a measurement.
{"formula": "Sr3GeO", "space_group": "Pnma", "property": "point defect", "of": {"defect": "Ge on O's site"}, "method": {"name": "r²SCAN+rVV10 supercell at one k-point, searched from several starting structures in PBEsol, corrected for its size, and set against HSE06's band edges", "program": "VASP 6.6.1, with our DFT code for the band edges and the permittivity, our DFT code for the search for higher spins, and pydefect 0.10.1 for the correction", "known_error": "This sort of defect wasn't checked systematically, but donors' levels deeper than 0.1 eV were 0.4 eV from measured ones on average, and anion vacancies' 0.6 eV; formation energies were 0.5 eV off for Schottky and Frenkel pairs, nearly all in halides, and a like calculation of neutral oxygen vacancies was 0.8 eV off."}, "notes": ["Charges from +4 to −2 were calculated, in a supercell of 60 atoms whose images lie 10.1 Å apart. There, at one mean-value k-point, away from Γ, VASP relaxed 26 defect structures with PBEsol, and then, with r²SCAN+rVV10, the best at each charge that the defect held. A relaxation stops, often at its first step in the second functional, once it is predicted to gain under 4 meV more in the first or 8 meV in the second, and that gain is counted. One that runs out of steps may have up to 50 meV left. The size correction (after Kumagai and Oba) uses a static permittivity of 25 to 28 by axis.", "O₂ is taken as no richer than at 1000 K and 1 bar, and all else is at 0 K."], "caution": "Some of these results are doubtful; see the notes after them.", "values": {"host_band_gap_eV": 0.73, "stable_charges": null, "transition_levels": [{"charges": "+1/0", "above_valence_band_eV": 0.36, "below_conduction_band_eV": 0.37}, {"charges": "0/-1", "above_valence_band_eV": 0.53, "below_conduction_band_eV": 0.2}, {"charges": "-1/-2", "above_valence_band_eV": 0.7, "below_conduction_band_eV": 0.04}], "formation_energy_with_fermi_level_at_valence_band_top_eV": {"+2": null, "+1": 3.09, "0": 3.45, "-1": 3.98, "-2": 4.68}, "formation_energy_with_fermi_level_in_mid_gap_eV": 3.45, "growth_for_these_energies": {"favours_the_defect": "most", "chemical_potentials_from_elements_at_0_K_eV": {"Ge": -0.97, "O": -5.68}, "in_equilibrium_with": ["solid Sr₂Ge from the Materials Project", "solid SrGe from the Materials Project"]}, "opposite_growth": {"chemical_potentials_from_elements_at_0_K_eV": {"Ge": -2.1, "O": -6.08}, "in_equilibrium_with": ["elemental Sr", "solid SrO from the Materials Project"], "adds_to_formation_energy_eV": 0.73}, "unpaired_electrons": {"+1": 1, "0": null, "-1": 1, "-2": 0}}, "structure": {"cell": {"a": 7.109, "b": 10.06, "c": 7.109}, "sites": [["Sr", "4c", 0.0073, 0.25, 0.0575], ["Sr", "8d", 0.2234, 0.0298, 0.7231], ["Ge", "4c", 0.4804, 0.25, -0.0045], ["O", "4a", 0, 0, 0]], "relaxed_in": "r²SCAN+rVV10", "starting_structure": "a measured one from the Crystallography Open Database"}, "ground_state": {"method": "r²SCAN+rVV10", "program": "our DFT code", "energy_above_hull_meV_per_atom": 0, "magnetic_order": "none"}, "notes_on_the_results": {"notes": ["Aligned by the mean electrostatic potential, HSE06's valence-band top lies 0.15 eV below r²SCAN+rVV10's, and its conduction-band bottom 0.06 eV above r²SCAN+rVV10's, whose gap is 0.52 eV with the supercell's settings. Unless it is said below, a deep level stays put while those edges move, so its depth changes by that edge's shift.", "At a charge of −2, it has 6 Sr at 2.80 Å, where O had 6 Sr at 2.55 Å. At a charge of −1, with one unpaired electron and 65% of the atoms' spin on two Ge and four Sr, it has 1 Ge at 2.40 Å and 1 Sr at 2.83 Å, where O had 6 Sr at 2.55 Å (of which 5 Sr are now 2.96 to 5.26 Å away), and lies 3.1 Å off the site, and one Ge atom has moved 1.0 Å away from the defect's site. At a charge of 0, with two unpaired electrons and 36% of the atoms' spin on two Ge, it has 1 Ge at 2.36 Å and 1 Sr at 2.85 Å, where O had 6 Sr at 2.55 Å (of which 5 Sr are now 3.01 to 5.27 Å away), and lies 3.1 Å off the site, and one Ge atom has moved 1.0 Å away from the defect's site. At a charge of +1, with one unpaired electron and 50% of the atoms' spin on one Ge and four Sr, it has 1 Ge at 2.31 Å, where O had 6 Sr at 2.55 Å (of which 6 Sr are now 2.88 to 5.24 Å away), and lies 3.1 Å off the site, and one Ge atom has moved 1.0 Å away from the defect's site.", "At a charge of +2 it or the atoms near it can rearrange, but the best such structure that was found didn't come out stable: it has 2 Ge at 2.44 to 2.87 Å and 1 Sr at 2.78 Å, where O had 6 Sr at 2.55 Å (of which 5 Sr are now 3.01 to 5.28 Å away), and lies 2.9 Å off the site, and one Sr atom has moved 1.1 Å off its site.", "Where a closed shell's last filled and first empty orbitals lay close in energy and were at least partly localised, our DFT code relaxed it in r²SCAN+rVV10 both without spin and as a triplet. For the charge of 0, where they lay 0.29 eV apart, the triplet was then relaxed in VASP too, and there it lies 0.10 eV lower than the closed shell, and so takes its place. So the spin at 0 is unsure in r²SCAN+rVV10. No state with opposed spins and no net moment was sought.", "At a charge of +3 and −2 at least one starting structure didn't settle, or rearranged the whole cell, and is left out. That near the conduction-band bottom, and at so high a charge, (−1/−2) may not lie in the gap at all, given the error of the correction for the cell's size.", "This method gives each carrier all of its band edge's move from r²SCAN to HSE06, or none of it, though a carrier may really take a part. Carriers that several atoms near the defect share are given none, which may leave the calculated state too low at a charge of +4, +2 and 0. Carriers in a wide orbital are given all of it, which raises the calculated state by 0.3 eV at a charge of +4 and 0.3 eV at +3, and may be too much. So the energy at a charge of +4 or +3 turns on that, and isn't settled.", "The level (−1/−2) lies inside r²SCAN's own conduction band, and would leave the gap if it moved with that edge to HSE06's. The charges 0 and −1 came out stable by no more than this method's error, so they may not all be stable. Each charge's spin was chosen in PBEsol, unless a triplet was run as above, and at a k-point that splits degenerate levels, so a higher one may be the true one. At a charge of −1, 0 and +1 it has moved so far that it is really an interstitial beside a vacancy. Only the nearest neighbours are listed, so longer bonds may be left out.", "With two or more holes, this defect may have a lower structure than the search found, since the atoms around it can then bond or move in more ways than were tried. So the values that this is likeliest to change aren't given, and the others are for the structures that were found.", "The remaining notes are on the crystal's structure and ground state.", "At its size, the gap in r²SCAN+rVV10 is typically 20 to 40% too narrow, by our tests, and can be under half the real one."]}, "run_times": {"this_property": ["Our DFT code, r²SCAN single point, 2 runs (20 atoms): 15 s (24 k-points) and 24 s (72 k-points) on 4 vCPUs (AMD EPYC).", "Our DFT code, r²SCAN single point with band energies (20 atoms, 54 k-points, bands at 74 k-points): 22 s on 16 vCPUs (AMD EPYC).", "Our DFT code, r²SCAN single point with band energies, 2 runs (20 atoms): 18 s (32 k-points, bands at 4 k-points) and 21 s (54 k-points, bands at 5 k-points) on 4 vCPUs (AMD EPYC).", "Our DFT code, HSE06 single point (20 atoms, 32 k-points): 92 s on 32 vCPUs (AMD EPYC).", "Our DFT code, r²SCAN DFPT Γ-point phonons, permittivity and Born charges with their ground state (20 atoms, 72 k-points): 42 min on 16 vCPUs (AMD EPYC).", "Our DFT code, r²SCAN DFPT permittivity and Born charges with their ground state (20 atoms, 294 k-points, further k-points of its own for the field's response): 8.3 min on 16 vCPUs (AMD EPYC).", "pydefect, finite-size charge corrections, 37 runs: 2 to 7 s each on 4 vCPUs, summing to 1.8 min.", "Our DFT code, r²SCAN+rVV10 relaxation of a supercell's atoms, to compare its spins, 2 runs (60 atoms, 1 k-point): 92 s (2 steps) and 7.1 min (spin-polarised, 4 steps) on 4 vCPUs (Intel Xeon).", "Its runs, timed or not, include those on the perfect crystal, and any on an element, but not those behind its hull of competing phases."]}}